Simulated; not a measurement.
{"formula": "Y3RhGa3Sn2", "space_group": "P-62m", "property": "optical response and colour of a metal", "method": {"name": "r²SCAN", "program": "dft", "known_error": "In our tests on 21 metals, its reflectance near 633 nm missed the measured one by 4 percentage points in the median, but by 19 to 28 in copper, TiN and AuAl₂, and in an earlier test by 38 in VN."}, "notes": ["The spectrum is that of independent particles, without local fields or spin–orbit coupling. The free electrons' damping isn't calculated, but taken as 0.1 eV. The transitions between bands are smeared by 0.1 eV, and their lifetimes, which would smooth peaks and dips, are left out.", "A reflectance is a flat surface's at normal incidence, and the colour is that of its mirror reflection in daylight. They and ε are means over polarisations. The film is free-standing and has that mean ε, and the sunlight is AM1.5G. The sphere is far smaller than the wavelength, and a value for a range is a mean over photon energy. The dip is the lowest clear local minimum from 390 to 750 nm, and its place is only rough.", "The lowest plasmon is taken as the first energy at which ε₁ rises through zero with an ε₂ under 2, or under 5 if that zero is sharp. The strongest peak of energy loss can lie far higher. Over 8 eV ε₁ often grazes zero, so the plasmon can be many eV wide, and another zero could have counted. Its energy hasn't been tested against measurement."], "structure": {"cell": {"a": 7.241, "c": 4.32}, "sites": [["Y", "3f", 0.3893, 0, 0], ["Rh", "1a", 0, 0, 0], ["Ga", "3g", 0.7795, 0, 0.5], ["Sn", "2d", "1/3", "2/3", 0.5]], "relaxed_in": "r²SCAN", "starting_structure": "a calculated one from the Alexandria database"}, "values": {"unscreened_plasma_energy_of_free_electrons_eV": 3.08, "least_unscreened_plasma_energy_over_polarisations_eV": 3.0, "polarisation_of_plasmon_and_onset": "none, as they are those of the mean ε", "lowest_plasmon_eV": 14.24, "interband_onset_eV": null, "reflectance_percent": {"450 nm": 50, "550 nm": 54, "633 nm": 52, "650 nm": 51}, "permittivity_at_633_nm": {"ε1": 12, "ε2": 21}, "dip_in_reflectance": {"wavelength_nm": 430, "reflectance_percent": 48}, "interband_ε2": {"0.5 eV": 14, "0.75 eV": 11, "1 eV": 15, "1.25 eV": 21, "1.5 eV": 29, "2 eV": 21, "3 eV": 19, "5 eV": 7.2}, "colour_CIELAB": {"L*": 78, "a*": -3, "b*": 3, "C*": 4}, "sunlight_absorbed_by_an_opaque_piece_percent": 48, "daylight_through_a_10_nm_film_percent": 17, "width_of_hyperbolic_range_eV": 0.0, "absorption_of_a_small_sphere_in_water_um2_per_um3": {"400 to 700 nm": 11, "700 to 1350 nm": 3.3}, "mean_interband_ε2_from_800_to_2500_nm": 18}, "ground_state": {"method": "r²SCAN", "program": "dft", "energy_above_hull_meV_per_atom": 44, "magnetic_order": "none"}, "notes_on_the_results": {"notes": ["The free electrons' plasma energy is 3.08 eV (3.0 across c and 3.2 along c). The mean ε₁ first rises through zero at 0.62 eV, but with an ε₂ of 17 that is too damped to count as a plasmon. The lowest zero that is sharp, or has little loss, is the plasmon at 14.24 eV.", "Up to 8 eV, the mean ε₂ of the transitions between bands has local peaks of 29 at 1.5 eV and 26 at 2.2 eV. It is already over 1 at 0.3 eV, the lowest energy that is looked at, so no onset is given. A clear window, in which it stays under 1 just above the plasmon, is looked for only where the plasmon lies under 5 eV.", "At 633 nm, by axis, ε is 18 + 22i across c and −1.4 + 19i along c. Depending on the polarisation, it reflects 50% across c and 54% along c, a contrast of 4 points.", "The absorption of a small sphere of it in water has no strong, clear peak between 0.5 and 5 eV, but rises to 71 μm² per μm³ by 5 eV. The sphere's plasmon needs ε₁ near −3.5 and a small ε₂.", "From 3.04 eV to 3.64 eV, ε₁ is negative for one polarisation and positive for another, and that is the widest of several such stretches. But to count as hyperbolic it has to be larger in size than ε₂ in both, and no such range is 0.05 eV wide. Within that stretch it comes nearest at 3.51 eV, where ε is −3.9 + 20i across c and 3.7 + 19i along c."]}, "run_times": {"this_property": ["r²SCAN single point with independent-particle optics (9 atoms, 360 k-points, 137 bands, k·p interpolation between the k-points): 98 s on 4 vCPUs (AMD EPYC)."]}}